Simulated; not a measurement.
{"formula": "RhRuTaO6", "space_group": "P4_2nm", "property": "band gap", "method": {"name": "HSE06, without phonons or spin–orbit coupling", "program": "dft", "known_error": "In our one test on a magnet of a 4d or 5d metal HSE06's gap was about 2 eV wider than the measured one, and in 44 magnetic insulators of 3d metals it missed by 0.7 eV on average."}, "notes": ["Whether the gap is direct is judged in the zone of the magnetic cell, which is twice as large as the crystal's primitive cell and folds its bands.", "Spin–orbit coupling, which is left out, may change this gap.", "The remaining notes are on the crystal's structure and ground state.", "The magnetic orders were compared without spin–orbit coupling, which is strong on Ru, and can change which is lowest.", "r²SCAN can choose the wrong magnetic order, or give one to a crystal that really has none."], "caution": "Some of these results are doubtful; see the notes after them.", "values": {"band_gap_eV": 1.78, "gap_type": "indirect", "least_direct_gap_eV": 1.86, "band_gap_with_spin_orbit_eV": null}, "structure": {"cell": {"a": 4.651, "c": 9.143}, "sites": [["Rh", "2a", 0, 0, 0], ["Ru", "2a", 0, 0, 0.3379], ["Ta", "2a", 0, 0, 0.6671], ["O", "4c", 0.1949, 0.1949, 0.1704], ["O", "4c", 0.1977, 0.1977, 0.5067], ["O", "4c", 0.202, 0.202, 0.83]], "relaxed_in": "r²SCAN", "starting_structure": "a calculated one from the Alexandria database"}, "ground_state": {"method": "r²SCAN", "program": "dft", "energy_above_hull_meV_per_atom": 25, "band_gap_eV": 0.5, "band_gap_with_spin_orbit_eV": 0.49, "magnetic_order": "antiferromagnetic"}, "notes_on_the_results": {"notes": ["HSE06 can hold up moments and open a false gap in a compound of a 4d or 5d metal that is really a metal, as many ruthenates and molybdates are.", "HSE06 with spin–orbit coupling isn't set up here for magnets. The change that the coupling makes in r²SCAN would leave a gap of 1.77 eV, but what it does to this partly filled shell there needn't hold in HSE06."]}, "run_times": {"this_property": ["HSE06 single point with band energies (36 atoms, 32 k-points, bands at 5 k-points, spin-polarised): 98 s on 32 vCPUs (Intel Xeon)."]}}